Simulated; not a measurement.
{"material": "amorphous Al₀.₉In₀.₁O₁.₂₉N₀.₁₄ on GaN", "family": "amorphous insulators on GaN and silicon carbide", "design": {"channel": "GaN", "host": "Al", "guest": "In", "share": 0.1, "nitrogen": 0.1}, "what": "one cell of amorphous Al₀.₉In₀.₁O₁.₂₉N₀.₁₄", "formula": "Al46In5N7O66", "method": "Quenched from the melt with the learned potential PET-MAD, which also gave the vibrations, and relaxed with its cell in r²SCAN (our DFT code). The gap with vibrations is from one snapshot, so its difference from the gap at rest is noisy. A gap is at Γ. It passes over one filled level for every 20 anions, and up to as many empty ones that are spread over fewer than ten atoms. The optical permittivity is from r²SCAN in VASP.", "check_against_measurements": {"summary": "Barriers for holes were compared with 18 photoemission values from three groups, mostly of simple oxides on GaN. A change of insulator within one group's values was 0.63 eV off, against 1.03 eV for predicting no change, but among the metal oxides alone it was hardly better than predicting no change. Barriers for electrons failed the same check (1.6 eV off, no better than no change), and oxynitrides, the interface's own dipole and the other properties are unchecked.", "properties": {"barrier for holes": {"bar": "missed, with an error in a change of 0.63 eV, where 0.5 was allowed and predicting no change gives 1.03", "least_change_taken_as_resolved": "0.65 eV"}}, "failed": {"barrier for electrons": "an error in a change of 1.63 eV, against a bar of 0.50 and 1.60 for predicting no change"}}, "known_limit": "Against 12 measured cases on GaN and SiC, ten of this method's conduction edges were within about 0.8 eV, as often high as low. MgO's was about 3 eV too low, and that of an oxide of Al and Ti 1.5 eV too high. So a change in the barrier for electrons between insulators was no better than predicting none.", "caveats": ["By our own rule, a cell is partly crystallised if its cations' strongest Bragg peak is over half a perfect crystal's. Glassy ones have 0.15 to 0.4 of it, and some lie between.", "The hybrid's gaps of these glasses can miss those of real films by about 2 eV either way. Silica's is 9.9 eV against a measured 8.9 (Afanas'ev and Stesmans, 2000), and MgO's barriers on GaN are 2.3 eV for holes and 0.1 for electrons, against a measured 1.2 and 2.8 (Supardan and colleagues, 2019)."], "quench_ps": 14.1, "partly_crystallised": false, "gap_ev": {"r2scan": 3.375, "hse06": 4.413, "dielectric_dependent_pbe0": 5.938, "dielectric_dependent_pbe0_with_vibrations": 5.76}, "cations": {"Al": {"anions_around": 4.37, "median_bond_angstrom": 1.811}, "In": {"anions_around": 4.8, "median_bond_angstrom": 2.121}}, "largest_force_left_ev_angstrom": 0.035, "structure_from_learned_potential": {"lattice_angstrom": [[11.269, 0.0, 0.0], [0.0, 11.269, 0.0], [0.0, 0.0, 11.269]], "sites_fractional": [["O", 0.3975, 0.873, 0.4322], ["O", 0.1977, 0.6704, 0.8081], ["O", 0.3393, 0.6358, 0.6213], ["O", 0.139, 0.1911, 0.0713], ["Al", 0.7451, 0.1993, 0.7845], ["O", 0.2912, 0.263, 0.2501], ["Al", 0.2484, 0.0947, 0.6018], ["O", 0.6918, 0.2151, 0.935], ["Al", 0.2667, 0.4069, 0.3229], ["O", 0.8219, 0.8379, 0.7482], ["O", 0.6677, 0.4455, 0.5246], ["O", 0.8501, 0.9779, 0.3578], ["Al", 0.7001, 0.8323, 0.9755], ["N", 0.9396, 0.5875, 0.7924], ["Al", 0.9933, 0.1374, 0.665], ["O", 0.4064, 0.0487, 0.6355], ["Al", 0.7993, 0.6827, 0.7792], ["Al", 0.02, 0.1947, 0.9503], ["Al", 0.4928, 0.1663, 0.9618], ["Al", 0.7965, 0.4496, 0.2629], ["Al", 0.1644, 0.6332, 0.2925], ["In", 0.5547, 0.9898, 0.2014], ["Al", 0.9578, 0.688, 0.4532], ["Al", 0.0308, 0.4226, 0.4622], ["O", 0.398, 0.8926, 0.1783], ["Al", 0.2262, 0.5612, 0.0416], ["Al", 0.1123, 0.3445, 0.7167], ["O", 0.3664, 0.0965, 0.0382], ["Al", 0.9583, 0.5395, 0.6401], ["O", 0.7117, 0.3319, 0.7146], ["O", 0.5233, 0.2384, 0.5468], ["Al", 0.1065, 0.0707, 0.1838], ["O", 0.8269, 0.5651, 0.1561], ["O", 0.8072, 0.9574, 0.9511], ["In", 0.5199, 0.4994, 0.2756], ["O", 0.307, 0.1687, 0.4698], ["Al", 0.4987, 0.652, 0.6549], ["Al", 0.7529, 0.8746, 0.4254], ["O", 0.2056, 0.7769, 0.3011], ["O", 0.8057, 0.7305, 0.38], ["O", 0.9827, 0.9783, 0.1433], ["O", 0.4275, 0.3011, 0.0375], ["Al", 0.3306, 0.9452, 0.0419], ["Al", 0.8594, 0.6964, 0.2308], ["N", 0.225, 0.9198, 0.6281], ["O", 0.027, 0.1516, 0.3014], ["O", 0.0547, 0.3373, 0.8715], ["O", 0.0322, 0.0448, 0.9097], ["O", 0.6695, 0.6115, 0.7215], ["O", 0.6213, 0.8755, 0.33], ["O", 0.886, 0.1942, 0.0355], ["Al", 0.4802, 0.7991, 0.8484], ["Al", 0.4372, 0.2223, 0.4014], ["O", 0.358, 0.8852, 0.9009], ["O", 0.1489, 0.1924, 0.6931], ["N", 0.065, 0.5793, 0.5221], ["O", 0.4495, 0.6473, 0.819], ["O", 0.5679, 0.671, 0.5023], ["N", 0.7075, 0.3449, 0.171], ["Al", 0.5189, 0.1458, 0.6778], ["O", 0.1478, 0.3358, 0.408], ["Al", 0.2956, 0.2241, 0.0996], ["Al", 0.3127, 0.5673, 0.7767], ["Al", 0.5159, 0.7733, 0.3914], ["O", 0.4783, 0.8154, 0.6787], ["Al", 0.5189, 0.396, 0.5347], ["In", 0.6947, 0.5534, 0.0228], ["N", 0.9808, 0.3768, 0.6171], ["Al", 0.7082, 0.5947, 0.4777], ["O", 0.8967, 0.173, 0.7869], ["O", 0.2193, 0.4571, 0.687], ["O", 0.6643, 0.0807, 0.7142], ["O", 0.8434, 0.6127, 0.5583], ["N", 0.0356, 0.8246, 0.8945], ["O", 0.4724, 0.6823, 0.2732], ["O", 0.185, 0.9502, 0.0832], ["In", 0.8058, 0.3215, 0.5418], ["O", 0.0018, 0.6579, 0.2945], ["Al", 0.4549, 0.4431, 0.9774], ["Al", 0.0567, 0.6701, 0.8705], ["Al", 0.7804, 0.3088, 0.0323], ["Al", 0.9288, 0.9357, 0.8238], ["O", 0.0756, 0.562, 0.9861], ["O", 0.9954, 0.9824, 0.688], ["O", 0.7997, 0.8184, 0.1488], ["Al", 0.0751, 0.9292, 0.5629], ["Al", 0.9713, 0.4681, 0.9071], ["O", 0.1097, 0.0753, 0.506], ["Al", 0.8455, 0.956, 0.2038], ["O", 0.5373, 0.1543, 0.2946], ["O", 0.6184, 0.8708, 0.8409], ["Al", 0.6829, 0.2101, 0.257], ["O", 0.7421, 0.0748, 0.1771], ["O", 0.8997, 0.4212, 0.3765], ["O", 0.7647, 0.6956, 0.9343], ["Al", 0.1705, 0.1699, 0.3834], ["Al", 0.292, 0.8969, 0.3054], ["O", 0.3127, 0.4863, 0.9269], ["Al", 0.9016, 0.1239, 0.3941], ["O", 0.2528, 0.5491, 0.3981], ["N", 0.4319, 0.3894, 0.3922], ["Al", 0.6271, 0.4604, 0.7486], ["O", 0.4782, 0.2011, 0.8142], ["O", 0.7733, 0.2159, 0.3783], ["In", 0.202, 0.8574, 0.7976], ["O", 0.221, 0.0377, 0.2915], ["Al", 0.4463, 0.7089, 0.1201], ["O", 0.3043, 0.6923, 0.0639], ["O", 0.8972, 0.1561, 0.5452], ["O", 0.2131, 0.5061, 0.1915], ["Al", 0.687, 0.9187, 0.7057], ["O", 0.6878, 0.5421, 0.3289], ["O", 0.5563, 0.7802, 0.0314], ["Al", 0.0529, 0.9293, 0.0125], ["Al", 0.2229, 0.5629, 0.5525], ["O", 0.5909, 0.4492, 0.9013], ["O", 0.6853, 0.8926, 0.557], ["O", 0.5865, 0.0484, 0.0264], ["Al", 0.3826, 0.899, 0.5902], ["O", 0.9906, 0.8292, 0.4939], ["O", 0.8328, 0.4308, 0.9588], ["O", 0.4909, 0.4739, 0.6676], ["O", 0.5086, 0.5452, 0.093], ["Al", 0.748, 0.0869, 0.0141]]}, "structure_after_r2scan": {"lattice_angstrom": [[11.091, 0.124, 0.022], [0.124, 11.372, 0.074], [0.022, 0.074, 11.309]], "sites_fractional": [["O", 0.395, 0.8724, 0.4303], ["O", 0.1958, 0.6684, 0.8041], ["O", 0.339, 0.634, 0.6191], ["O", 0.1375, 0.1896, 0.0661], ["Al", 0.7436, 0.2018, 0.7877], ["O", 0.2838, 0.2626, 0.2471], ["Al", 0.2473, 0.0925, 0.598], ["O", 0.6838, 0.2143, 0.9389], ["Al", 0.2668, 0.4046, 0.3217], ["O", 0.8238, 0.8362, 0.7466], ["O", 0.6663, 0.4457, 0.5196], ["O", 0.8503, 0.9796, 0.3625], ["Al", 0.6971, 0.8374, 0.9731], ["N", 0.9393, 0.5863, 0.7918], ["Al", 0.9925, 0.1384, 0.669], ["O", 0.4098, 0.0466, 0.6316], ["Al", 0.798, 0.6835, 0.7795], ["Al", 0.0162, 0.1922, 0.9421], ["Al", 0.4984, 0.1646, 0.9621], ["Al", 0.7977, 0.4525, 0.2604], ["Al", 0.1674, 0.6332, 0.2911], ["In", 0.5524, 0.9937, 0.2043], ["Al", 0.9585, 0.6901, 0.4538], ["Al", 0.031, 0.425, 0.4619], ["O", 0.4006, 0.8897, 0.1756], ["Al", 0.2259, 0.5607, 0.0416], ["Al", 0.1141, 0.3434, 0.715], ["O", 0.3711, 0.096, 0.0413], ["Al", 0.9575, 0.5396, 0.6398], ["O", 0.7109, 0.3338, 0.7162], ["O", 0.5243, 0.2389, 0.552], ["Al", 0.1054, 0.0721, 0.18], ["O", 0.828, 0.5692, 0.1548], ["O", 0.8078, 0.9583, 0.9459], ["In", 0.5204, 0.4979, 0.2771], ["O", 0.3079, 0.1665, 0.4673], ["Al", 0.4984, 0.6527, 0.6547], ["Al", 0.7508, 0.8769, 0.4284], ["O", 0.2084, 0.775, 0.2987], ["O", 0.8063, 0.7347, 0.381], ["O", 0.981, 0.9803, 0.1428], ["O", 0.429, 0.2981, 0.0375], ["Al", 0.3333, 0.9473, 0.0396], ["Al", 0.8574, 0.6979, 0.2317], ["N", 0.2253, 0.9213, 0.6285], ["O", 0.0261, 0.1532, 0.299], ["O", 0.057, 0.3366, 0.869], ["O", 0.0332, 0.0418, 0.9085], ["O", 0.6686, 0.6106, 0.724], ["O", 0.6199, 0.8763, 0.3311], ["O", 0.8824, 0.1933, 0.032], ["Al", 0.481, 0.7948, 0.8489], ["Al", 0.4426, 0.2206, 0.4085], ["O", 0.3582, 0.8852, 0.9004], ["O", 0.1489, 0.191, 0.6907], ["N", 0.065, 0.5784, 0.5216], ["O", 0.4483, 0.6458, 0.8179], ["O", 0.5679, 0.6728, 0.5021], ["N", 0.7072, 0.3472, 0.1739], ["Al", 0.5181, 0.1432, 0.68], ["O", 0.1478, 0.3354, 0.4082], ["Al", 0.2943, 0.2232, 0.0979], ["Al", 0.3137, 0.5645, 0.7754], ["Al", 0.5147, 0.772, 0.3883], ["O", 0.4759, 0.8118, 0.6791], ["Al", 0.518, 0.3954, 0.5372], ["In", 0.6938, 0.561, 0.0222], ["N", 0.9801, 0.3786, 0.6163], ["Al", 0.708, 0.5935, 0.4754], ["O", 0.8995, 0.1803, 0.7926], ["O", 0.2214, 0.4549, 0.686], ["O", 0.6689, 0.083, 0.7175], ["O", 0.8411, 0.6141, 0.558], ["N", 0.0364, 0.8221, 0.8981], ["O", 0.4733, 0.6818, 0.272], ["O", 0.1862, 0.9517, 0.0827], ["In", 0.8066, 0.3227, 0.5415], ["O", 0.0029, 0.6599, 0.2946], ["Al", 0.4564, 0.441, 0.9824], ["Al", 0.0548, 0.6686, 0.8709], ["Al", 0.7752, 0.3105, 0.0322], ["Al", 0.9292, 0.9317, 0.8248], ["O", 0.0743, 0.5597, 0.9859], ["O", 0.992, 0.9845, 0.6892], ["O", 0.7988, 0.823, 0.1508], ["Al", 0.0734, 0.9311, 0.5632], ["Al", 0.9723, 0.4666, 0.907], ["O", 0.1075, 0.0747, 0.5019], ["Al", 0.8456, 0.9566, 0.2098], ["O", 0.5393, 0.1543, 0.2984], ["O", 0.616, 0.8731, 0.838], ["Al", 0.6855, 0.2115, 0.2596], ["O", 0.7425, 0.0774, 0.179], ["O", 0.8993, 0.4239, 0.3762], ["O", 0.7665, 0.7008, 0.9336], ["Al", 0.1732, 0.1721, 0.3762], ["Al", 0.2907, 0.8959, 0.3021], ["O", 0.3138, 0.4861, 0.9277], ["Al", 0.905, 0.1231, 0.3992], ["O", 0.2546, 0.5459, 0.3971], ["N", 0.433, 0.3854, 0.3923], ["Al", 0.6263, 0.4618, 0.7536], ["O", 0.4742, 0.1957, 0.815], ["O", 0.7749, 0.2168, 0.3809], ["In", 0.2037, 0.854, 0.7972], ["O", 0.2226, 0.0378, 0.2879], ["Al", 0.4431, 0.7088, 0.1199], ["O", 0.3001, 0.6911, 0.0636], ["O", 0.895, 0.1568, 0.5501], ["O", 0.2149, 0.5063, 0.1916], ["Al", 0.6891, 0.922, 0.7063], ["O", 0.6887, 0.5485, 0.3263], ["O", 0.5541, 0.7715, 0.0239], ["Al", 0.053, 0.9276, 0.0135], ["Al", 0.2247, 0.5606, 0.5512], ["O", 0.5936, 0.449, 0.9057], ["O", 0.6815, 0.901, 0.5583], ["O", 0.5912, 0.0392, 0.0267], ["Al", 0.3848, 0.8989, 0.5881], ["O", 0.9914, 0.8277, 0.4999], ["O", 0.8327, 0.4312, 0.9615], ["O", 0.4908, 0.4733, 0.6696], ["O", 0.5061, 0.5432, 0.0952], ["Al", 0.7521, 0.0862, 0.0162]]}, "run_times": ["r²SCAN and HSE06 on the channel's crystal in our DFT code (4 atoms): 11 s on 16 vCPUs (Intel Xeon).", "melt, quench and vibrations of the glass with PET-MAD, 6 runs (124 atoms): 2,678 to 4,357 s each on 4 vCPUs (AMD EPYC).", "r²SCAN relaxation of the glass in our DFT code, 6 runs (124 atoms): 111 to 224 s each on 16 vCPUs (AMD EPYC, Intel Xeon).", "levels of the glass in our DFT code, once with HSE06 and twice with dielectric-dependent PBE0, 6 runs (124 atoms): 157 to 560 s each on 16 vCPUs (AMD EPYC, Intel Xeon).", "melt and quench of the insulator on the channel with PET-MAD, 10 runs (308 atoms): 1,032 to 2,370 s each on 16 vCPUs (AMD EPYC, Intel Xeon).", "r²SCAN relaxation of the stack in our DFT code, 10 runs (398 atoms): 231 to 780 s each on 16 vCPUs (AMD EPYC, Intel Xeon)."]}